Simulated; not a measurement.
{"formula": "CsRb3Ag2As2", "space_group": "Pm", "property": "orbital make-up of the electronic states", "method": {"name": "r²SCAN+rVV10, with Löwdin's projections of the states", "program": "our DFT code", "known_error": "In our tests on 61 crystals, our DFT code and VASP agreed within 0.05 eV on a centre and 1 point on a share nine times in ten, but another choice of orbitals often changes a share by 10 to 60% of itself, and typically moves a centre by 0.1 eV, or by 0.3 for an early metal's d and 0.7 for a metal's p."}, "notes": ["Our DFT code projects the states on free atoms' orbitals, made orthogonal by Löwdin's method, and our own script averages over energy, so counts and shares are approximate.", "A shell's centre is the mean energy of the middle 80% of its filled states, over all its element's atoms, and its marks are the means around their 10% and 90% points. Its count includes its share of the bonds, so a formally empty shell has one too.", "The shares of the highest filled and the lowest empty state are means over any states that are degenerate with them. Those within 0.3 eV can differ, since a flatter band nearby can outweigh that state.", "The empty d shell of Cs isn't projected on, so the other atoms' shares take in part of that weight.", "These states are calculated without spin–orbit coupling, which would split Cs 5p and Rb 4p.", "The remaining notes are on the crystal's structure and ground state.", "The gap in r²SCAN+rVV10 is typically 20 to 30% too narrow, by our tests."], "caution": "Some of these results are doubtful; see the notes after them.", "values": {"filled_shells": {"Cs 5p": {"electrons_per_atom": 6.0, "centre_eV": -9.44, "lower_mark_eV": -9.9, "upper_mark_eV": -9.0}, "Rb 4p": {"electrons_per_atom": 6.0, "centre_eV": -12.13, "lower_mark_eV": -12.4, "upper_mark_eV": -11.9}, "Ag 4d": {"electrons_per_atom": 9.8, "centre_eV": -3.99, "lower_mark_eV": -4.5, "upper_mark_eV": -3.3}, "As 4s": {"electrons_per_atom": 1.8, "centre_eV": -9.5, "lower_mark_eV": -10.1, "upper_mark_eV": -6.7}, "As 4p": {"electrons_per_atom": 4.6, "centre_eV": -1.0, "lower_mark_eV": -3.5, "upper_mark_eV": -0.2}}, "shares_within_0.3_eV_of_the_valence_band_top_percent": {"As 4p": 80, "Ag 4d": 7, "the rest": 13}, "shares_within_0.3_eV_of_the_conduction_band_bottom_percent": {"As 4p": 9, "As 4s": 4, "Ag 4d": 1, "the rest": 86}, "shares_of_the_highest_filled_state_percent": {"As 4p": 78, "Ag 4d": 8, "the rest": 14}, "shares_of_the_lowest_empty_state_percent": {"As 4s": 7, "As 4p": 3, "Ag 4d": 3, "the rest": 87}}, "structure": {"cell": {"a": 6.518, "b": 6.178, "c": 6.8, "beta": 105.41}, "sites": [["Cs", "1a", 0, 0, 0], ["Rb", "1a", 0.3497, 0, 0.6659], ["Rb", "1b", 0.0752, 0.5, 0.3651], ["Rb", "1b", 0.7314, 0.5, 0.7003], ["Ag", "2c", 0.5421, 0.2505, 0.1853], ["As", "1a", 0.7801, 0, 0.4431], ["As", "1b", 0.3004, 0.5, 0.9299]], "relaxed_in": "r²SCAN+rVV10", "starting_structure": "a calculated one from the Open Quantum Materials Database"}, "ground_state": {"method": "r²SCAN+rVV10", "program": "our DFT code", "energy_above_hull_meV_per_atom": 5, "magnetic_order": "none"}, "notes_on_the_results": {"notes": ["Energies are from the valence-band top, and states are counted down to −12 eV, or −17 for Cs 5p, Rb 4p, As 4s and As 4p. A shell may have gaps between its marks, so its centre is a mean and needn't be a level. Weight in a distant band can pull a mark far out, and the centre too.", "The highest energy at which Cs 5p holds most of the states is −8.97 eV, with no empty range between that and the next filled states. The highest energy at which Rb 4p holds most of the states is −11.77 eV, and the next band begins 1.65 eV above that.", "The rest of the states lies in shells that aren't named, such as most elements' outer s, or in no orbital, as between the atoms. At the conduction-band bottom it is so large that the named shells are a poor description. Most metals' empty p shells aren't projected on, so their neighbours' counts and shares take in part of that weight."]}, "run_times": {"this_property": ["Our DFT code, r²SCAN+rVV10 single point with density of states (8 atoms, 4×4×4 k-mesh, 9×9×9 k-mesh for the density of states): 31 s on 16 vCPUs (AMD EPYC)."]}}